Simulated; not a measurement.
{"formula": "CsPbPuCl6", "space_group": "C2", "property": "orbital make-up of the electronic states", "method": {"name": "r²SCAN+U (U = 1 eV on Pu), with Löwdin's projections of the states", "program": "dft", "known_error": "We haven't tested it with a U on an f shell, and without a U another choice of orbitals often changes a share by 10 to 60% of itself, and typically moves a centre by 0.1 eV, or by 0.3 for an early metal's d and 0.7 for a metal's p."}, "notes": ["The DFT code projects the states on free atoms' orbitals, made orthogonal by Löwdin's method, and our own script averages over energy, so counts and shares are approximate.", "A shell's centre is the mean energy of the middle 80% of its filled states, over all its element's atoms, and its marks are the means around their 10% and 90% points. Its count includes its share of the bonds, so a formally empty shell has one too.", "Energies are from the valence-band top, and states are counted down to −12 eV, or −17 for Cs 5p, Pb 6s, Pb 6p, Pu 6d and Cl 3p. A shell may have gaps between its marks, so its centre is a mean and needn't be a level. Weight in a distant band can pull a mark far out, and the centre too.", "The U lowers the filled states of the shell that it acts on and raises the empty ones, so these figures depend on its size.", "In reality the 5f states of Pu are much changed by spin–orbit coupling and by correlation, which are left out, so their figures are only a rough guide.", "The shares of the highest filled and the lowest empty state are means over any states that are degenerate with them. Those within 0.3 eV can differ, since a flatter band nearby can outweigh that state.", "The rest of the states lies in shells that aren't named, such as most elements' outer s, or in no orbital, as between the atoms. Most metals' empty p shells aren't projected on, so their neighbours' counts and shares take in part of that weight.", "The empty d shell of Cs isn't projected on, so the other atoms' shares take in part of that weight.", "The d shell of Pu is wide enough to take in part of the neighbours' states, so its weight in the filled states can be too high.", "These states are calculated without spin–orbit coupling, which would split Cs 5p and Pb 6p.", "The remaining notes are on the crystal's structure and ground state.", "The crystal's structure is within 0.1 Å of space group P312.", "With spin–orbit coupling a gap in r²SCAN+U is usually too narrow, so it needn't be nearer the real one than the gap without.", "r²SCAN+U can choose the wrong magnetic order, or give one to a crystal that really has none."], "caution": "The crystal's structure or ground state is in some doubt; see the notes after the results.", "values": {"filled_shells": {"Cs 5p": {"electrons_per_atom": 6.0, "centre_eV": -7.43, "lower_mark_eV": -7.5, "upper_mark_eV": -7.4}, "Pb 6s": {"electrons_per_atom": 2.0, "centre_eV": -6.65, "lower_mark_eV": -8.1, "upper_mark_eV": -1.4}, "Pb 6p": {"electrons_per_atom": 1.2, "centre_eV": null, "lower_mark_eV": null, "upper_mark_eV": -2.9}, "Pu 6d": {"electrons_per_atom": 1.7, "centre_eV": null, "lower_mark_eV": null, "upper_mark_eV": -2.4}, "Pu 5f": {"electrons_per_atom": 5.2, "centre_eV": -0.54, "lower_mark_eV": -2.3, "upper_mark_eV": 0.0}, "Cl 3p": {"electrons_per_atom": 5.5, "centre_eV": -2.67, "lower_mark_eV": -3.6, "upper_mark_eV": -1.9}}, "shares_within_0.3_eV_of_the_valence_band_top_percent": {"Pu 5f": 91, "Cl 3p": 7, "the rest": 1}, "shares_within_0.3_eV_of_the_conduction_band_bottom_percent": {"Pu 5f": 93, "Cl 3p": 6, "the rest": 1}, "shares_of_the_highest_filled_state_percent": {"Pu 5f": 99, "Cl 3p": 1}, "shares_of_the_lowest_empty_state_percent": {"Pu 5f": 93, "Cl 3p": 6, "the rest": 2}, "other_spins_edge_below_the_valence_band_top_eV": 1.26, "other_spins_edge_above_the_conduction_band_bottom_eV": 1.67, "top_and_bottom_have_opposite_spins": false}, "structure": {"cell": {"a": 7.443, "b": 12.913, "c": 7.409, "beta": 90.25}, "sites": [["Cs", "2a", 0, 0, 0], ["Pb", "2b", 0, 0.3333, 0.5], ["Pu", "2b", 0, 0.6662, 0.5], ["Cl", "4c", 0.1298, 0.5089, 0.2919], ["Cl", "4c", 0.1738, 0.8084, 0.2896], ["Cl", "4c", 0.1972, 0.1854, 0.2864]], "relaxed_in": "r²SCAN+U (U = 1 eV on Pu)", "starting_structure": "a calculated one from the Alexandria database"}, "ground_state": {"method": "r²SCAN+U", "program": "dft", "energy_above_hull_meV_per_atom": 22, "magnetic_order": "ferromagnetic", "kind_of_order_is_decided_in_this_method": false}, "notes_on_the_results": {"notes": ["Part of Pb 6p lies far down, among the s bands, which pull its lower mark down to −14.8 eV, and can pull its centre too, which comes out at −4.88 eV, so neither is given as a value.", "Part of Pu 6d lies far down, among the s bands, which pull its lower mark down to −14.9 eV, and can pull its centre too, which comes out at −5.81 eV, so neither is given as a value.", "The highest energy at which Cs 5p holds most of the states is −7.29 eV, and the next band begins 3.50 eV above that.", "The remaining notes are on the crystal's structure and ground state.", "The ground state's moments on plutonium are the spins alone, without the orbital moments that spin–orbit coupling brings. The real moments on plutonium, and their order, may be quite different, or they may vanish.", "The magnetic order is undecided, since the lowest states are too close to rank with confidence. The spins lie 7.4 Å or more apart and hardly couple, so they would be paramagnetic at all but the lowest temperatures.", "The electrons with a U may settle in several states, and this is the lowest that a search found in this cell. An order of f orbitals can distort a crystal far more here than it really does.", "The starting and relaxed structures are both distorted forms of one more symmetric crystal, but about different axes of it. The given structure, and any values by direction, are those of one domain of that distortion. A mixture of domains, or warmth, could average the distortion out."]}, "run_times": {"this_property": ["r²SCAN+U single point with density of states (9 atoms, 4×4×4 k-mesh, 648-point k-mesh for the density of states, spin-polarised): 4.8 min on 16 vCPUs (Intel Xeon)."]}}